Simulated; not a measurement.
{"formula": "Ba3NdRu2O9", "space_group": "P6_3/mmc", "property": "phonon spectrum", "method": {"name": "harmonic phonons by finite displacements in r²SCAN", "program": "Our DFT code for the forces and phonopy 4.13 for the interpolation, with our own scripts for the force constants and sums", "known_error": "In our tests of r²SCAN, 11 of 136 crystals with a measured structure had an imaginary mode, and in 7 crystals whose lowest mode was at 20i to 73i cm⁻¹, VASP's lay within 9 cm⁻¹ of it."}, "notes": ["The force constants are from frozen waves at 6 distinct wavevectors, on a superlattice that is at least 11 Å across.", "Its magnetic state has less symmetry than its space group, as has any distortion that comes with it, which can split modes, and where it makes two kinds of one named point, the softer is listed.", "The LO–TO splitting is from Born charges and ε∞ found by perturbation theory in our DFT code with PBEsol+U, on the crystal as relaxed in PBEsol+U, with a U of 3.5 eV on Ru, so the longitudinal modes and the highest frequency are less sure than the rest.", "The zone's boundary is listed only where a wave doubles the cell.", "The dispersion's lines are in the reciprocal axes of the conventional cell, and run from Γ up to the wave that doubles the primitive cell. A point with * is interpolated, which is least sure for the lowest branches, and can make a real mode imaginary. At ζ = 0 the longitudinal modes have their shift for that direction. The moments make some equivalent directions unlike. Each line is only one of those, and its indices don't say which.", "A negative frequency is an imaginary one.", "Our tests of these vibrations against measurement had no crystal with a partly filled 4f shell in the core.", "The remaining notes are on the crystal's structure and ground state.", "Nd is calculated as trivalent, with its 4f electrons held in the core, so their moment and levels are left out. Its PAW file is pslibrary's, regenerated with an added f projector that was set by agreement with VASP.", "r²SCAN can choose the wrong magnetic order, or give one to a crystal that really has none."], "caution": "Some of these results are doubtful; see the notes after them.", "structure": {"cell": {"a": 5.954, "c": 14.896}, "sites": [["Ba", "2b", 0, 0, 0.25], ["Ba", "4f", "1/3", "2/3", 0.1075], ["Nd", "2a", 0, 0, 0], ["Ru", "4f", "1/3", "2/3", 0.6642], ["O", "6h", 0.5106, 0.0212, 0.25], ["O", "12k", 0.1775, 0.355, 0.594]], "relaxed_in": "r²SCAN", "starting_structure": "a measured one from the Crystallography Open Database"}, "values": {"has_imaginary_modes": true, "most_imaginary_frequency_cm-1": -40, "most_imaginary_at": "Γ", "highest_frequency_cm-1": 793, "optical_frequencies_at_gamma_cm-1": [-40, 52, 52, 52, 54, 54, 56, 56, 70, 70, 81, 88, 88, 89, 89, 89, 89, 90, 98, 98, 101, 102, 103, 103, 112, 113, 125, 148, 154, 155, 161, 161, 167, 169, 171, 172, 183, 184, 190, 238, 242, 245, 247, 252, 253, 272, 275, 279, 283, 284, 298, 302, 305, 309, 311, 321, 345, 345, 345, 346, 351, 385, 396, 399, 400, 400, 402, 463, 499, 500, 502, 502, 503, 577, 578, 580, 582, 598, 601, 611, 614, 626, 630, 644, 740, 787, 793], "frequencies_at_zone_boundary_cm-1": {"A": [29, 29, 29, 29, 31, 31, 46, 46, 58, 58, 58, 58, 85, 85, 88, 88, 88, 88, 90, 90, 95, 95, 95, 95, 105, 105, 106, 106, 114, 114, 143, 143, 164, 164, 166, 166, 178, 178, 179, 179, 200, 200, 240, 240, 248, 248, 249, 249, 278, 278, 280, 280, 290, 290, 306, 306, 308, 308, 345, 345, 346, 346, 349, 349, 391, 391, 400, 400, 401, 401, 500, 500, 500, 500, 502, 502, 577, 577, 587, 587, 589, 589, 621, 621, 624, 624, 736, 736, 790, 790], "M": [32, 59, 59, 64, 65, 68, 76, 77, 80, 81, 82, 82, 85, 85, 85, 85, 88, 95, 101, 102, 104, 106, 119, 119, 123, 123, 127, 139, 155, 157, 157, 163, 170, 171, 174, 177, 177, 177, 188, 200, 201, 211, 240, 242, 248, 249, 252, 258, 262, 270, 275, 279, 291, 297, 301, 303, 310, 313, 333, 333, 342, 344, 368, 378, 382, 386, 400, 402, 411, 422, 443, 452, 503, 503, 523, 527, 568, 569, 578, 595, 597, 610, 621, 628, 636, 657, 727, 727, 757, 775], "L": [49, 49, 62, 62, 67, 67, 76, 76, 78, 78, 80, 80, 82, 82, 86, 86, 95, 95, 102, 102, 106, 106, 117, 117, 131, 131, 134, 134, 149, 149, 158, 158, 169, 169, 171, 171, 181, 181, 200, 200, 204, 204, 239, 239, 242, 242, 262, 262, 270, 270, 274, 274, 298, 298, 299, 299, 311, 311, 333, 333, 344, 344, 373, 373, 382, 382, 401, 401, 417, 417, 448, 448, 503, 503, 525, 525, 568, 568, 585, 585, 608, 608, 621, 621, 647, 647, 725, 725, 768, 768]}, "dispersion_cm-1": {"(ζ, 0, 0)": {"ζ = 0": [-40, 0, 0, 0, 52, 52, 52, 53, 54, 56, 56, 70, 70, 81, 88, 88, 89, 89, 89, 90, 90, 98, 98, 101, 103, 103, 112, 113, 125, 125, 148, 154, 155, 161, 161, 167, 171, 172, 174, 184, 190, 225, 238, 242, 245, 247, 252, 253, 273, 279, 283, 284, 285, 297, 302, 305, 309, 311, 321, 345, 345, 345, 351, 351, 385, 396, 399, 400, 400, 402, 463, 500, 500, 502, 503, 526, 577, 578, 580, 582, 600, 611, 614, 626, 630, 644, 705, 740, 787, 793], "ζ = 1/4*": [38, 44, 46, 61, 64, 65, 68, 69, 69, 71, 79, 81, 83, 86, 88, 89, 89, 91, 96, 97, 99, 101, 102, 102, 106, 111, 120, 126, 138, 139, 146, 148, 161, 169, 172, 173, 181, 184, 185, 185, 191, 207, 240, 249, 253, 254, 256, 258, 261, 267, 270, 280, 291, 297, 299, 302, 307, 313, 337, 339, 339, 348, 360, 364, 383, 393, 400, 400, 406, 407, 454, 482, 499, 502, 515, 526, 573, 574, 580, 594, 600, 610, 613, 621, 630, 653, 711, 735, 774, 786], "ζ = 1/2": [33, 59, 59, 65, 65, 67, 76, 76, 80, 82, 82, 83, 85, 85, 86, 86, 88, 95, 102, 102, 104, 106, 118, 119, 123, 123, 128, 139, 156, 157, 158, 163, 168, 172, 175, 175, 177, 178, 189, 200, 200, 211, 239, 241, 249, 250, 252, 258, 261, 271, 275, 278, 289, 298, 300, 304, 310, 316, 332, 332, 342, 345, 368, 380, 382, 386, 399, 401, 412, 423, 444, 452, 501, 501, 523, 526, 570, 571, 579, 594, 599, 611, 619, 630, 637, 654, 726, 726, 757, 775]}, "(ζ, ζ, 0)": {"ζ = 0": [-40, 0, 0, 0, 52, 52, 52, 53, 54, 56, 56, 70, 70, 81, 88, 88, 89, 89, 89, 90, 90, 98, 98, 102, 103, 103, 112, 113, 124, 125, 148, 154, 155, 161, 161, 168, 171, 172, 173, 183, 190, 225, 238, 242, 245, 247, 252, 253, 274, 279, 283, 284, 284, 297, 302, 305, 309, 311, 321, 345, 345, 346, 350, 351, 385, 396, 399, 400, 400, 402, 463, 500, 501, 502, 503, 524, 577, 578, 580, 582, 599, 611, 614, 626, 630, 644, 706, 740, 787, 793], "ζ = 1/3*": [48, 51, 58, 59, 62, 63, 76, 80, 81, 81, 83, 84, 91, 95, 95, 95, 102, 103, 105, 106, 107, 110, 121, 121, 130, 130, 137, 142, 143, 155, 156, 158, 160, 161, 166, 168, 184, 185, 194, 209, 210, 212, 236, 241, 241, 247, 247, 260, 266, 280, 280, 287, 288, 297, 300, 300, 310, 312, 335, 336, 343, 344, 374, 375, 376, 378, 398, 403, 424, 427, 437, 438, 505, 507, 522, 523, 569, 570, 589, 592, 597, 610, 612, 623, 651, 653, 729, 731, 752, 767], "ζ = 1/2": [33, 59, 59, 65, 65, 67, 76, 76, 80, 82, 82, 83, 85, 85, 86, 86, 88, 95, 102, 102, 104, 106, 118, 119, 123, 123, 128, 139, 156, 157, 158, 163, 168, 172, 175, 175, 177, 178, 189, 200, 200, 211, 239, 241, 249, 250, 252, 258, 261, 271, 275, 278, 289, 298, 300, 304, 310, 316, 332, 332, 342, 345, 368, 380, 382, 386, 399, 401, 412, 423, 444, 452, 501, 501, 523, 526, 570, 571, 579, 594, 599, 611, 619, 630, 637, 654, 726, 726, 757, 775]}, "(0, 0, ζ)": {"ζ = 0": [-40, 0, 0, 0, 52, 52, 52, 53, 54, 56, 56, 70, 79, 81, 88, 88, 89, 89, 89, 89, 90, 98, 98, 101, 102, 103, 109, 112, 113, 125, 148, 154, 155, 161, 161, 167, 169, 171, 172, 183, 184, 226, 238, 242, 245, 247, 252, 253, 272, 275, 279, 283, 284, 297, 302, 305, 309, 311, 345, 345, 345, 345, 346, 351, 385, 396, 399, 400, 400, 402, 478, 499, 500, 502, 502, 503, 577, 578, 580, 582, 598, 601, 611, 614, 626, 630, 740, 760, 787, 793], "ζ = 1/4*": [-31, 13, 14, 28, 44, 44, 52, 55, 55, 58, 58, 59, 80, 83, 87, 88, 88, 88, 89, 91, 91, 97, 97, 101, 102, 103, 110, 110, 111, 127, 131, 152, 162, 163, 166, 168, 173, 174, 176, 182, 183, 219, 238, 242, 246, 248, 251, 252, 274, 277, 281, 283, 283, 295, 303, 306, 308, 310, 345, 345, 345, 346, 347, 350, 387, 395, 399, 400, 400, 402, 487, 499, 500, 502, 503, 503, 577, 578, 582, 584, 594, 596, 615, 618, 625, 628, 736, 750, 788, 792], "ζ = 1/2": [29, 29, 29, 29, 31, 31, 46, 46, 58, 58, 58, 58, 85, 85, 88, 88, 88, 88, 90, 90, 95, 95, 95, 95, 105, 105, 106, 106, 114, 114, 143, 143, 164, 164, 166, 166, 178, 178, 179, 179, 200, 200, 240, 240, 248, 248, 249, 249, 278, 278, 280, 280, 290, 290, 306, 306, 308, 308, 345, 345, 346, 346, 349, 349, 391, 391, 400, 400, 401, 401, 500, 500, 500, 500, 502, 502, 577, 577, 587, 587, 589, 589, 621, 621, 624, 624, 736, 736, 790, 790]}}, "density_of_states": {"bin_width_cm-1": 40, "percent_of_modes": [1, 10, 17, 7, 10, 3, 10, 7, 5, 5, 4, 2, 3, 2, 5, 5, 1, 0, 2, 2], "percent_imaginary": "<0.1"}, "mean_frequency_cm-1": null, "zero_point_energy_meV_per_atom": null, "vibrational_entropy_J_per_K_mol_atoms": null, "isochoric_heat_capacity_J_per_K_mol_atoms": null}, "ground_state": {"method": "r²SCAN", "program": "our DFT code", "energy_above_hull_meV_per_atom": 0, "magnetic_order_without_4f_moments": "antiferromagnetic"}, "notes_on_the_results": {"notes": ["There are imaginary modes at 1 of the 6 wavevectors that were calculated. The lowest calculated mode is 40i cm⁻¹ at Γ. It has 100% of its kinetic energy on O, and moves the atoms mostly perpendicular to c. O moves furthest. So the crystal would distort at 0 K, unless zero-point motion prevents it. Heat can make such a structure stable, which harmonic phonons can't show.", "The optical frequencies at Γ are without the shift of the longitudinal modes, which takes none above the highest.", "The sums over the modes don't count as values, since they need every mode to be real. With every imaginary mode taken as a real one of the same size, the sums over the zone give a mean frequency of 286 cm⁻¹, a zero-point energy of 53.2 meV per atom, and at 298 K an entropy of 26.3 and a heat capacity of 20.6 J/(K·mol of atoms). The lowest gap in the spectrum runs from 226 to 232 cm⁻¹.", "The forces are those of its calculated antiferromagnetic order at 0 K.", "The remaining notes are on the crystal's structure and ground state.", "Without a U, the gap in r²SCAN of a compound with moments on an open d shell can be several times too narrow.", "The ground state leaves out spin–orbit coupling, which is strong on Ru, and can change or remove the moments, and with them the order and any gap."]}, "run_times": {"this_property": ["Our DFT code, r²SCAN single point, 123 runs (spin-polarised): from 64 s (60 atoms, 64 k-points) to 6.1 min (120 atoms, 32 k-points) on 16 vCPUs (AMD EPYC), summing to 7.5 h.", "Our DFT code, PBEsol+U single point, 3 runs (60 atoms, spin-polarised): from 35 s (12 k-points) to 93 s (48 k-points) on 16 vCPUs (AMD EPYC), summing to 3.2 min.", "Our DFT code, PBEsol+U relaxation (60 atoms, 24 k-points, spin-polarised, 7 steps): 4.2 min on 16 vCPUs (AMD EPYC).", "Our DFT code, PBEsol+U single point with band energies, 3 runs (60 atoms, 48 k-points, spin-polarised): from 85 s (bands at 6 k-points) to 4.3 min (bands at 67 k-points) on 16 vCPUs (AMD EPYC), summing to 8.2 min.", "Our DFT code, PBEsol+U DFPT permittivity and Born charges with their ground state (60 atoms, 36 k-points, 192-point k-mesh for the field's response in a reduced basis, spin-polarised): 33 min on 32 vCPUs (Intel Xeon).", "phonopy, phonon spectrum and thermal properties from given force constants (30 atoms): 6 s on 4 vCPUs (AMD EPYC).", "phonopy, phonon density of states from given force constants (30 atoms): 2 s on 4 vCPUs (AMD EPYC).", "phonopy, phonon dispersion from given force constants (30 atoms): 2 s on 4 vCPUs (AMD EPYC).", "Together these used 142 vCPU-hours."]}}